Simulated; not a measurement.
{"formula": "TiNb3O2Cl7", "space_group": "C2/c", "property": "refractive index and optical absorption", "method": {"name": "r²SCAN+U by independent particles, moved to HSE06's gap, without excitons, local fields, phonons or spin–orbit coupling", "program": "dft", "known_error": "We have no test on magnets, and in our tests on 54 other crystals with direct gaps over 1.2 eV, it missed the refractive index measured below the gap by 3% on average."}, "notes": ["In a magnet one shift for all transitions is crude, and those within an ion's own shell, which colour many such crystals, are missing.", "HSE06 can hold up moments and open a false gap in a compound that is really a metal, as many with one d electron or a mixed valence are.", "The onsets share the error of HSE06's gap. In our tests on seven magnetic oxides of Ti or V, HSE06's gap was 0.9 to 2.2 eV wider than the measured one.", "The remaining notes are on the crystal's structure and ground state.", "In our tests on five chlorides and bromides, the gap in r²SCAN with a U was up to 1.5 eV too narrow.", "r²SCAN+U can choose the wrong magnetic order, or give one to a crystal that really has none.", "A U can give moments to a compound with one d electron that really has none, as it does the metal SrVO₃, and VO₂, whose ions really pair."], "caution": "Some of these results are doubtful; see the notes after them.", "structure": {"cell": {"a": 12.767, "b": 14.731, "c": 12.809, "beta": 95.14}, "sites": [["Ti", "4a", 0, 0, 0], ["Ti", "4e", 0, 0.1124, 0.25], ["Nb", "8f", 0.1342, 0.2293, 0.6067], ["Nb", "8f", 0.1364, 0.3091, 0.3926], ["Nb", "8f", 0.2055, 0.1303, 0.4396], ["O", "8f", 0.0925, 0.1083, 0.5404], ["O", "8f", 0.0974, 0.1872, 0.3338], ["Cl", "4e", 0, 0.3791, 0.25], ["Cl", "4e", 0, 0.7937, 0.25], ["Cl", "8f", 0.0109, 0.3037, 0.9975], ["Cl", "8f", 0.1091, 0.0135, 0.8509], ["Cl", "8f", 0.1165, 0.1011, 0.1084], ["Cl", "8f", 0.1683, 0.3787, 0.6959], ["Cl", "8f", 0.1694, 0.468, 0.4524], ["Cl", "8f", 0.2486, 0.3355, 0.253]], "relaxed_in": "r²SCAN+U (U = 1.4 eV on Ti)", "starting_structure": "a calculated one from the Materials Project"}, "values": {"refractive_index_at_long_wavelengths": 2.29, "electronic_permittivity": 5.26, "refractive_index_at_589_nm": 2.45, "refractive_index_at_589_nm_by_polarisation": {"along b": 2.38, "at 37° from c": 2.42, "at 31° from a": 2.55}, "birefringence_at_long_wavelengths": 0.085, "birefringence_at_589_nm": 0.169, "abbe_number": null, "onset_of_direct_absorption_at_1_per_μm_eV": 1.94, "onset_above_band_gap_eV": 0.16, "onset_of_direct_absorption_at_10_per_μm_eV": 2.82, "direct_absorption_at_589_nm_per_μm": 1.7, "efficiency_of_an_ideal_solar_cell_0.5_μm_thick_by_direct_absorption_percent": 17.9}, "ground_state": {"method": "r²SCAN+U", "program": "dft", "energy_above_hull_meV_per_atom": 0, "magnetic_order": "ferromagnetic", "kind_of_order_is_decided_in_this_method": false}, "notes_on_the_results": {"notes": ["Every transition is moved up by 0.73 eV, which makes the least direct gap 1.85 eV, as in HSE06. The band gap in HSE06 is 1.78 eV, and without phonons nothing is absorbed between the two.", "The transition across r²SCAN+U's least direct gap, at Γ, is forbidden or nearly so: its Kane energy 2|p|²/m is under 0.01 eV. The first transition at that point whose mean Kane energy is 1 eV or more lies 1.39 eV higher.", "Some polarisation reaches 1 per μm at 1.91 eV, but from 2.17 to 2.32 eV none does, and only at 2.35 eV do they all. The first polarisation lies at 31° from a and the last nearly perpendicular to the ab plane, 53° apart. In between, the strongest absorption falls back to 0.07 per μm, at 2.24 eV.", "Up to 9 eV, the mean ε₂, smoothed by 0.1 eV, has peaks of 0.43 at 2.0 eV, 5.9 at 3.6 eV, 6.6 at 5.1 eV and 3.6 at 7.5 eV.", "Light of 589 nm lies above the direct gap, so the index there is the real part of a complex one, which we haven't tested and which can change fast with the wavelength. The mean index rises by 0.1487 from 656 to 486 nm, for an Abbe number of 9.8, which doesn't count, since the crystal absorbs at or near those wavelengths.", "Sunlight (AM1.5G) offers 20.2 mA/cm² above the band gap of 1.78 eV, of which a film 500 nm thick on a mirror, with no reflection at its front, absorbs 13.2 by direct transitions. With only the radiative loss of a perfect absorber with that gap, a film's efficiency would be 17.9%.", "A weaker band lies below the main absorption, and the onset at 1 per μm may be either's.", "The remaining notes are on the crystal's structure and ground state.", "The magnetic order is undecided, since the lowest states are too close to rank with confidence.", "The gap depends on the order: in r²SCAN+U and on the same k-points, another state, with opposed spins and no net moment, has a gap that is 0.05 eV wider."]}, "run_times": {"this_property": ["HSE06 single point with band energies (52 atoms, 4 k-points, bands at 4 k-points, spin-polarised): 2.2 min on 32 vCPUs (AMD EPYC).", "r²SCAN+U single point with independent-particle optics (52 atoms, 48 k-points, 24-point k-mesh for the optics, 527 bands, k·p interpolation between the k-points, spin-polarised): 4.8 min on 16 vCPUs (AMD EPYC).", "r²SCAN+U single point with independent-particle optics (52 atoms, 48 k-points, 1 k-point for the optics, 155 empty bands, spin-polarised): 6.3 min on 16 vCPUs (AMD EPYC).", "Together these used 4.1 vCPU-hours."]}}